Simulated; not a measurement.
{"material": "amorphous SiO₂/largely crystalline HfO₂ with an oxide layer of 50% Ba and 50% Ca", "family": "dipole layers between amorphous silica and largely crystalline hafnia", "design": {"dopant": "Ca", "codopant": "Ba", "share": 50}, "added_cations_1e14_per_cm2": {"Ba": 3.63, "Ca": 3.63}, "method": "Learned potentials made this structure. NEP89 quenched the two films, and PET-MAD relaxed them, and then, with every mass set to 25 u, melted the middle of the stack at 5000 K, held it at 3200 K for 4.5 ps, cooled it to 1400 K in 9 ps and then to 100 K, and relaxed it. r²SCAN at 500 eV (PAW, Γ point, dipole correction) then relaxed it for up to 12 steps, towards 0.12 eV/Å. Atoms tagged 0 stayed where the potentials put them, and those tagged 2 moved as one body. The undoped stacks' and crystalline oxides' values were calculated beforehand in the DFT code, with the same PAW files. A threshold shift is the vacuum step of a blank, which is the same stack with a layer of HfO₂, less this stack's.", "check_against_measurements": "This method missed its check: for six elements, differences between mean shifts were 0.32 V off, where 0.25 was allowed and predicting no change gives 0.44. That supports a large change's direction, and not its size. The other quantities are unchecked. No measured shift was compared for Ba. No measured shift was compared for Ca.", "limits": "There is no silicon channel, gate metal or fixed charge, and the layer was put at the interface by hand. The potentials have no explicit long-range electrostatics. PET-MAD's energies favour large dipoles more than r²SCAN's do, so it probably exaggerates differences between layers. The slab's free faces can set its gap. The melt's height is fixed by an assumed volume for each oxide, which the added thickness mostly repeats.", "note": "This is one small glass. Its step scatters from glass to glass by 0.6 to 1.2 V, depending on the layer, so only the mean of many is a prediction. A state's shares are as the DFT code divides it among the atoms, and another division would give other shares.", "zero_of_the_shifts": "The blank only adds HfO₂ to HfO₂, which should shift nothing, yet its vacuum step lies 0.26 ± 0.05 V from that of the stack with no layer, for an unknown cause. So the zero of these shifts is unsure by about that much, and those from the blank were mostly more negative than the measured ones.", "threshold_shift_of_all_cells_V": {"mean": -1.093, "standard_error": 0.077, "cells": 128, "mean_from_the_stack_with_no_layer": -0.828}, "r2SCAN": {"vacuum_step_hafnia_less_silica_eV": 0.258, "slab_gap_eV": 3.996, "highest_filled_state_shares": {"Si": 0.0, "O": 0.94, "Hf": 0.04, "Ca": 0.01, "Ba": 0.02}, "lowest_empty_state_shares": {"Si": 0.15, "O": 0.61, "Hf": 0.04, "Ca": 0.16, "Ba": 0.04}, "threshold_shift_V": -1.798, "largest_force_left_eV_per_angstrom": 0.083, "dopants": {"Ba": {"effective_coordination_number": 6.32, "oxygen_bond_angstrom": 2.739, "share_of_its_oxygens_on_Si": 0.5, "share_of_its_oxygens_on_Hf": 0.55}, "Ca": {"effective_coordination_number": 4.06, "oxygen_bond_angstrom": 2.276, "share_of_its_oxygens_on_Si": 0.35, "share_of_its_oxygens_on_Hf": 0.65}}, "Si_O_Si_bridges": 43, "oxygens_on_one_Si": 10, "O_O_bonds": 0}, "structure_from_the_learned_potentials": {"cell_angstrom": [10.5, 10.5, 30.0], "elements": "Si O Si O O O O Si Si Si O Si Si O O O O O Si O O O Si Si O O Si O O Si Si O Si O O O O O Si O O Si O O O O O Si Si O O O O Si Si O O O O O O Si Si O O O O Si O Si O O O Hf Hf O Hf Hf O Hf Hf O O O O O O O O O Hf Hf Hf O O O O O O O Hf Hf Hf Hf O O O O Hf O O O Hf O O Hf O O O O O Hf O O O O O Hf O O O O Hf O Hf Hf Hf Hf O O O O O Hf O Ca O O O O Ca Ca Ba O Ba Ba O Ba Ca O", "tags": "1111100100001101100111010101011000010011100001010010110000011100101110112221112112112111112221111212111212121111121222121121221211121111121112211111111111111111", "positions_angstrom": [[6.425, 7.003, 9.975], [8.962, 9.389, 15.619], [2.06, 4.905, 11.945], [1.941, 5.38, 13.445], [7.06, 0.373, 9.98], [4.228, 0.771, 6.387], [3.615, 0.023, 8.741], [0.121, 6.645, 10.549], [8.544, 1.323, 6.503], [1.654, 8.799, 7.007], [7.317, 7.693, 6.484], [6.32, 3.353, 6.539], [8.088, 5.901, 11.972], [8.804, 2.074, 12.204], [10.498, 6.438, 8.928], [5.238, 4.576, 9.476], [9.132, 6.897, 11.188], [3.289, 8.769, 6.838], [4.272, 9.977, 7.356], [6.848, 8.464, 10.4], [0.707, 0.927, 12.736], [8.156, 6.196, 13.536], [1.027, 1.058, 6.218], [5.594, 3.0, 9.551], [3.034, 5.487, 8.404], [4.149, 2.378, 10.014], [7.544, 6.204, 7.127], [1.028, 7.828, 11.118], [8.376, 9.32, 8.367], [5.547, 10.087, 13.854], [7.583, 3.156, 12.037], [3.107, 3.1, 7.513], [0.102, 6.146, 7.348], [7.594, 2.522, 5.954], [7.888, 10.376, 6.087], [7.29, 6.084, 16.445], [9.104, 5.886, 6.82], [1.35, 9.315, 8.549], [2.587, 2.536, 10.427], [9.613, 0.19, 10.539], [0.672, 5.237, 11.174], [2.081, 4.222, 8.048], [1.308, 1.248, 7.824], [0.946, 4.78, 7.041], [2.177, 1.953, 5.44], [2.396, 3.275, 11.863], [8.712, 1.345, 8.147], [6.152, 9.86, 10.923], [7.343, 9.203, 7.087], [6.665, 4.953, 6.546], [5.202, 8.613, 14.415], [1.139, 9.95, 5.96], [4.585, 9.733, 10.889], [4.053, 5.606, 9.642], [8.544, 0.18, 9.271], [5.803, 9.532, 7.479], [6.145, 2.661, 8.017], [0.892, 7.412, 6.699], [7.179, 6.339, 8.705], [8.539, 4.412, 11.58], [1.691, 3.505, 9.45], [9.704, 0.75, 12.127], [2.012, 0.276, 8.935], [4.918, 3.121, 5.702], [3.27, 5.664, 11.068], [10.025, 1.533, 5.858], [1.931, 1.028, 10.35], [8.425, 0.191, 14.806], [6.653, 2.813, 10.732], [3.613, 2.255, 6.213], [4.798, 7.058, 9.59], [8.999, 10.29, 13.267], [2.102, 9.513, 22.711], [9.108, 7.842, 23.841], [0.369, 5.405, 22.233], [0.488, 6.109, 20.198], [9.106, 2.506, 21.628], [9.063, 2.021, 17.485], [9.118, 4.416, 22.739], [3.998, 5.522, 18.138], [5.552, 7.822, 20.161], [7.359, 6.597, 23.969], [5.558, 9.64, 18.914], [7.444, 0.926, 21.443], [5.607, 1.45, 23.416], [2.035, 9.621, 18.903], [7.396, 8.718, 20.406], [5.65, 1.534, 19.727], [2.187, 6.904, 18.197], [6.443, 10.165, 12.484], [3.85, 0.114, 23.248], [7.351, 0.114, 23.26], [5.606, 7.85, 23.835], [3.812, 8.818, 20.494], [3.858, 3.485, 21.195], [2.383, 4.231, 18.048], [1.97, 1.691, 19.624], [3.861, 9.036, 24.551], [7.446, 0.784, 17.631], [9.109, 1.446, 23.432], [0.347, 0.107, 19.614], [1.927, 2.303, 17.556], [3.83, 0.222, 19.445], [3.869, 5.409, 22.232], [3.822, 6.193, 20.263], [2.108, 1.45, 23.414], [7.411, 6.104, 20.267], [2.098, 6.943, 22.035], [7.248, 5.371, 18.23], [3.774, 0.939, 21.4], [9.24, 9.45, 18.842], [9.129, 1.587, 19.583], [2.105, 2.526, 21.608], [5.619, 4.422, 22.728], [9.218, 6.442, 18.381], [0.348, 0.112, 23.258], [5.599, 6.942, 22.029], [3.859, 6.595, 23.972], [7.814, 3.543, 17.591], [0.354, 9.032, 24.56], [0.045, 3.581, 17.294], [7.338, 0.124, 19.533], [7.348, 9.035, 24.56], [4.385, 5.61, 16.2], [2.118, 4.42, 22.73], [0.359, 6.591, 23.978], [7.37, 3.473, 21.187], [7.374, 5.406, 22.231], [0.344, 3.491, 21.196], [6.762, 0.223, 14.849], [6.821, 3.501, 13.38], [5.608, 9.515, 22.699], [2.164, 0.68, 14.182], [0.364, 8.708, 20.568], [0.568, 5.547, 17.909], [9.158, 7.619, 20.056], [5.607, 2.509, 21.581], [2.105, 7.845, 23.84], [0.506, 6.353, 16.124], [5.614, 6.924, 18.402], [0.32, 0.958, 21.459], [9.112, 6.939, 22.033], [9.102, 9.509, 22.714], [2.12, 7.722, 20.085], [4.144, 0.457, 13.865], [0.315, 9.099, 16.893], [1.579, 9.528, 14.996], [0.37, 0.881, 17.628], [5.48, 4.298, 18.542], [9.032, 1.581, 15.408], [5.745, 2.317, 17.579], [3.073, 8.366, 10.537], [2.965, 7.162, 15.002], [6.598, 6.119, 11.323], [10.099, 7.902, 13.692], [6.635, 8.571, 16.616], [3.684, 1.296, 17.662], [10.33, 3.939, 14.589], [6.329, 5.282, 14.698], [1.867, 2.113, 15.472]]}, "structure_after_r2SCAN": {"cell_angstrom": [10.5, 10.5, 30.0], "elements": "Si O Si O O O O Si Si Si O Si Si O O O O O Si O O O Si Si O O Si O O Si Si O Si O O O O O Si O O Si O O O O O Si Si O O O O Si Si O O O O O O Si Si O O O O Si O Si O O O Hf Hf O Hf Hf O Hf Hf O O O O O O O O O Hf Hf Hf O O O O O O O Hf Hf Hf Hf O O O O Hf O O O Hf O O Hf O O O O O Hf O O O O O Hf O O O O Hf O Hf Hf Hf Hf O O O O O Hf O Ca O O O O Ca Ca Ba O Ba Ba O Ba Ca O", "tags": "1111100100001101100111010101011000010011100001010010110000011100101110112221112112112111112221111212111212121111121222121121221211121111121112211111111111111111", "positions_angstrom": [[6.42, 6.992, 9.97], [9.126, 9.084, 15.417], [2.043, 4.913, 11.972], [1.933, 5.487, 13.429], [7.094, 0.379, 10.016], [4.228, 0.771, 6.387], [3.615, 0.023, 8.741], [0.148, 6.637, 10.518], [8.544, 1.323, 6.503], [1.654, 8.799, 7.007], [7.317, 7.693, 6.484], [6.32, 3.353, 6.539], [8.142, 5.876, 11.898], [9.016, 2.053, 12.02], [10.498, 6.438, 8.928], [5.259, 4.582, 9.483], [9.153, 6.91, 11.122], [3.289, 8.769, 6.838], [4.272, 9.977, 7.356], [6.84, 8.465, 10.318], [0.829, 0.662, 12.648], [8.279, 6.109, 13.464], [1.027, 1.058, 6.218], [5.606, 2.999, 9.562], [3.034, 5.487, 8.404], [4.147, 2.402, 10.018], [7.544, 6.204, 7.127], [1.077, 7.82, 11.041], [8.376, 9.32, 8.367], [5.696, 9.824, 13.877], [7.752, 3.088, 11.933], [3.107, 3.1, 7.513], [0.102, 6.146, 7.348], [7.594, 2.522, 5.954], [7.888, 10.376, 6.087], [7.787, 5.433, 16.213], [9.104, 5.886, 6.82], [1.35, 9.315, 8.549], [2.581, 2.554, 10.434], [9.674, 0.102, 10.464], [0.674, 5.24, 11.162], [2.081, 4.222, 8.048], [1.308, 1.248, 7.824], [0.946, 4.78, 7.041], [2.177, 1.953, 5.44], [2.386, 3.288, 11.867], [8.712, 1.345, 8.147], [6.189, 9.838, 10.924], [7.343, 9.203, 7.087], [6.665, 4.953, 6.546], [5.421, 8.321, 14.393], [1.139, 9.95, 5.96], [4.62, 9.799, 10.877], [4.051, 5.591, 9.649], [8.544, 0.18, 9.271], [5.803, 9.532, 7.479], [6.145, 2.661, 8.017], [0.892, 7.412, 6.699], [7.179, 6.339, 8.705], [8.545, 4.41, 11.385], [1.683, 3.508, 9.442], [9.818, 0.658, 12.051], [2.012, 0.276, 8.935], [4.918, 3.121, 5.702], [3.272, 5.637, 11.069], [10.025, 1.533, 5.858], [1.942, 1.045, 10.336], [8.572, -0.042, 14.738], [6.667, 2.779, 10.735], [3.613, 2.255, 6.213], [4.792, 7.046, 9.599], [9.038, 10.214, 13.146], [2.578, 8.902, 22.591], [9.584, 7.231, 23.722], [0.844, 4.794, 22.113], [0.965, 5.523, 20.054], [9.581, 1.907, 21.527], [9.537, 1.522, 17.451], [9.593, 3.805, 22.619], [4.444, 5.019, 18.023], [6.03, 7.233, 20.06], [7.834, 5.986, 23.85], [6.025, 9.068, 18.783], [7.893, 0.345, 21.333], [6.082, 0.839, 23.296], [2.534, 9.07, 18.83], [7.855, 8.155, 20.317], [6.123, 0.973, 19.591], [2.69, 6.374, 18.118], [6.539, 9.967, 12.487], [4.325, -0.497, 23.129], [7.826, -0.497, 23.14], [6.081, 7.239, 23.715], [4.308, 8.253, 20.404], [4.334, 2.898, 21.07], [2.864, 3.723, 17.916], [2.424, 1.126, 19.527], [4.336, 8.425, 24.432], [7.936, 0.238, 17.538], [9.584, 0.835, 23.312], [0.831, -0.468, 19.502], [2.372, 1.8, 17.491], [4.309, -0.328, 19.328], [4.344, 4.798, 22.112], [4.328, 5.626, 20.128], [2.583, 0.839, 23.294], [7.823, 5.519, 20.16], [2.573, 6.332, 21.915], [7.674, 4.842, 18.095], [4.256, 0.36, 21.284], [9.679, 8.878, 18.726], [9.589, 1.008, 19.504], [2.583, 1.928, 21.509], [6.094, 3.811, 22.609], [9.596, 5.869, 18.324], [0.823, -0.499, 23.139], [6.074, 6.331, 21.909], [4.334, 5.984, 23.852], [8.286, 3.033, 17.506], [0.83, 8.421, 24.44], [0.472, 3.096, 17.381], [7.792, -0.439, 19.426], [7.823, 8.424, 24.44], [4.743, 5.354, 16.09], [2.593, 3.809, 22.61], [0.834, 5.98, 23.858], [7.846, 2.88, 21.067], [7.849, 4.795, 22.111], [0.82, 2.898, 21.083], [6.904, -0.006, 14.873], [7.123, 3.373, 13.36], [6.083, 8.904, 22.58], [2.307, 0.388, 14.095], [0.821, 8.128, 20.44], [1.036, 5.032, 17.937], [9.587, 7.057, 19.964], [6.085, 1.91, 21.476], [2.58, 7.234, 23.72], [0.769, 6.017, 16.232], [6.129, 6.374, 18.266], [0.797, 0.361, 21.346], [9.587, 6.328, 21.914], [9.578, 8.898, 22.594], [2.613, 7.193, 19.996], [4.284, 0.15, 13.852], [0.39, 8.612, 16.743], [1.699, 9.218, 14.842], [0.803, 0.333, 17.526], [5.91, 3.746, 18.277], [9.271, 1.28, 15.358], [6.212, 1.736, 17.402], [3.137, 8.38, 10.582], [3.1, 6.919, 15.222], [6.621, 6.145, 11.336], [10.342, 7.831, 13.464], [6.942, 8.075, 16.47], [4.127, 0.763, 17.562], [9.759, 4.111, 14.927], [6.386, 5.112, 14.56], [2.221, 1.694, 15.47]]}, "run_times": ["melt and quench of 2 cells with the learned potential PET-MAD, 64 runs (160 atoms): 1,966 to 6,242 s each on 4 vCPUs (AMD EPYC, Intel Xeon).", "r²SCAN relaxation, 128 runs (160 atoms): 118 to 1,112 s each on 16 vCPUs (AMD EPYC, Intel Xeon).", "HSE06 single point, 4 runs (160 atoms): 519 to 1,405 s each on 16 vCPUs (AMD EPYC, Intel Xeon)."]}